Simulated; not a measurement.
{"formula": "C3H5N3S", "space_group": "P2_1/c", "property": "Bader charges", "method": {"name": "r²SCAN+rVV10, with Bader's analysis of the density", "program": "our DFT code", "known_error": "In our tests on over 100 crystals, our DFT code's and VASP's mean charges of an element differed by 0.01 e in the median, and by about 0.3 e at most, in perchlorates, where our DFT code's match a calculation with all the electrons."}, "notes": ["Sites are numbered by element in the order of the structure's list, and are given only where an element's atoms differ by 0.05 e or more.", "A Bader charge is not an oxidation state: in a salt it's usually smaller, and in an alloy it also counts how the atoms share the space.", "Our own script averages the atoms' charges, and gives any maximum of the density on a bond between two like atoms of a non-metal or metalloid to those atoms.", "The remaining notes are on the crystal's structure and ground state.", "In a crystal of molecules, the gap in r²SCAN+rVV10 was typically 35 to 45% narrower than by G₀W₀ in our tests."], "structure": {"cell": {"a": 8.332, "b": 6.663, "c": 10.734, "beta": 119.3}, "sites": [["C", "4e", 0.1374, 0.2112, 0.334], ["C", "4e", 0.2268, 0.0182, 0.4004], ["C", "4e", 0.3446, 0.7109, 0.5348], ["H", "4e", -0.0124, 0.1965, 0.279], ["H", "4e", 0.1799, 0.2549, 0.2565], ["H", "4e", 0.1759, 0.1703, 0.9138], ["H", "4e", 0.3708, 0.5555, 0.7081], ["H", "4e", 0.4782, 0.0514, 0.1138], ["N", "4e", 0.3137, 0.5947, 0.8548], ["N", "4e", 0.38, 0.7303, 0.4282], ["N", "4e", 0.394, 0.5539, 0.6227], ["S", "4e", 0.2205, 0.5854, 0.0474]], "relaxed_in": "r²SCAN+rVV10", "starting_structure": "a measured one from the Crystallography Open Database"}, "values": {"mean_charges_e": {"C": 0.53, "H": 0.24, "N": -0.99, "S": 0.2}, "charges_of_unlike_sites_e": {"C1": 0.0, "C2": 0.51, "C3": 1.07, "H1": 0.06, "H2": 0.05, "H3": 0.06, "H4": 0.51, "H5": 0.51, "N1": -0.82, "N2": -0.79, "N3": -1.37}, "mean_basin_volumes_Å3": {"C": 8.6, "H": 5.2, "N": 15.3, "S": 26.8}}, "ground_state": {"method": "r²SCAN+rVV10", "program": "our DFT code", "energy_above_hull_meV_per_atom": 193, "magnetic_order": "none"}, "notes_on_the_results": {"notes": ["The basins leave out 4% of the cell, where the density is under 0.001 electrons per bohr³."]}, "run_times": {"this_property": ["Our DFT code, r²SCAN+rVV10 single point with Bader charges (48 atoms, 80 k-points): 23 s on 16 vCPUs (AMD EPYC)."]}}